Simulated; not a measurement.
{"formula": "SrPd3Zn2", "space_group": "P6/mmm", "property": "plasma frequency and Fermi velocity", "method": {"name": "r²SCAN", "program": "The DFT code and BoltzTraP2 26.3.1", "known_error": "In our tests on 28 metals, its plasma frequencies missed the measured ones by 13% in the median and were mostly too high, most of all in the magnets Fe and FeSn, at 1.7 and 2.6 times the measured."}, "notes": ["BoltzTraP2 interpolated the bands from 952 irreducible k-points. The sums over the Fermi surface are at 300 K, without spin–orbit coupling. The plasma frequency is Drude's, unscreened. All electrons are taken to have one mean free path λ, which isn't calculated. Correlations that make electrons heavier are left out."], "structure": {"cell": {"a": 5.665, "c": 3.938}, "sites": [["Sr", "1a", 0, 0, 0], ["Pd", "3g", 0.5, 0, 0.5], ["Zn", "2c", "1/3", "2/3", 0]], "relaxed_in": "r²SCAN", "starting_structure": "a calculated one from the Alexandria database"}, "values": {"plasma_frequency_eV": 5.24, "rms_fermi_velocity_1e5_m_per_s": 8.32, "resistivity_times_mean_free_path_1e-16_ohm_m2": 15.7, "lowest_plasma_frequency_eV": 3.58, "highest_plasma_frequency_eV": 7.54, "resistivity_times_mean_free_path_along_best_axis_1e-16_ohm_m2": 8.52, "resistivity_times_mean_free_path_along_worst_axis_1e-16_ohm_m2": 27.3}, "ground_state": {"method": "r²SCAN", "program": "dft", "energy_above_hull_meV_per_atom": 0, "magnetic_order": "none"}, "notes_on_the_results": {"notes": ["The plasma frequency is 3.58 eV in the ab plane and 7.54 along c, with a root mean square of 5.24. On their own k-mesh, these sums have 0.28 states per eV and atom at the Fermi level.", "The resistivity times λ is 27.3 × 10⁻¹⁶ Ω m² in the ab plane and 8.52 along c, with a harmonic mean of 15.7."]}, "run_times": {"this_property": ["r²SCAN single point with band energies, 5 runs (6 atoms, 490 k-points): from 14 s (bands at 70 k-points) to 27 s (bands at 320 k-points) on 4 vCPUs (AMD EPYC), summing to 1.7 min.", "r²SCAN single point with band energies, 2 runs (6 atoms, 490 k-points): 9 s (bands at 360 k-points) and 20 s (bands at 952 k-points) on 16 vCPUs (AMD EPYC).", "BoltzTraP2, band interpolation and Boltzmann transport, 4 runs (6 atoms, 3 bands): from 6 s (70 irreducible k-points) to 12 s (952 irreducible k-points) on 4 vCPUs, summing to 33 s.", "Together these used 17 vCPU-minutes."]}}